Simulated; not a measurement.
{"material": "amorphous Ge₁₅Sb₁₂Se₄₇Te₂₆", "family": "infrared chalcogenide glasses", "design": {"base": "Se", "second": "Ge", "second_percent": 15, "third": "Sb", "third_percent": 12, "fourth": "Te", "fourth_percent": 26}, "nominal_atomic_percent": {"Ge": 15.0, "Sb": 12.0, "Se": 47.0, "Te": 26.0}, "method": "One cell of this glass, which learned potentials quenched from the melt and DFT then relaxed. One cell's values scatter about the glass's. The melts were cooled under a load, which was chosen to bring six trial glasses near their measured densities. So fast a quench leaves more disorder than a real glass has, and the composition may really crystallise or unmix. VASP then calculated the cells in r²SCAN+rVV10 at one k-point, without spin. A cell counts as relaxed if no force is over 0.15 eV/Å. A learned potential proposes how the ions follow a strain or a field, and directions in which it slides are pinned. That can leave one cell's modulus a fifth too high. The moduli are Voigt's averages, an upper bound. Neighbours are counted within 0.4 Å of the sum of their covalent radii but not across four-membered rings, and their means are over the atoms. The mean bond length averages each kind of bond's median. The formation energy is from the elements' crystals and molecules, whose runs had their own cutoff and k-meshes, with no correction. The electrons' responses are plain r²SCAN's. The spectrum is of independent electrons on a finer mesh, with the empty bands raised by HSE06's shift. Tauc's line is fitted where α is 100,000 to 400,000 per cm. The index is at 1550 nm, from that spectrum alone. The index leaves out the defects' absorption, below the Tauc gap or under 0.25 eV in r²SCAN. A nearly gapless cell's index can be a fifth from the others'.", "check_against_measurements": {"summary": "Against measurements on chalcogenide films and glasses, this method's mean error, and its root-mean-square error in a change, were: density 3% low and 4% (32 cases, and 1 with no value); Young's modulus 14% low and 20% (32 cases); index 7% high and 11% (18 cases); dielectric constant κ 4% high and 24% (8 cases, and 2 with no value); Tauc gap 22% low and 29% (27 cases). Over amorphous materials of all sorts, they were 1% high and 2% for 50 bond lengths, and 1% high and 13% for 53 coordination numbers. Between like materials the Tauc gap did no better than predicting no change. There were too few cases to judge dielectric constant κ. No formation energy or thermal conductivity was compared.", "properties": {"density": {"bar": "met", "least_change_taken_as_resolved": "10%"}, "Young's modulus": {"bar": "missed, with an error in a change of 20%, against a bar of 13% and 44% for predicting no change", "least_change_taken_as_resolved": "22%"}, "refractive index": {"bar": "missed, with an error in a change of 11%, against a bar of 3.5% and 22% for predicting no change", "least_change_taken_as_resolved": "13%"}, "mean bond length": {"bar": "missed, with an error in a change of 2.7% among films, against a bar of 2% and 22% for predicting no change", "least_change_taken_as_resolved": "4%"}, "mean coordination number": {"bar": "missed, with an error in a change of 13% (15% among films), against a bar of 10% and 69% for predicting no change", "least_change_taken_as_resolved": "17%"}}, "failed": {"Tauc gap, between like materials": "an error in a change of 29%, against a bar of 9% and 24% for predicting no change"}}, "atoms_in_the_cell": {"Ge": 15, "Sb": 12, "Se": 47, "Te": 26}, "density_g_per_cm3": 5.065, "youngs_modulus_gpa": 20.406, "mean_coordination": 2.52, "mean_bond_length_angstrom": 2.563, "formation_energy_ev_per_atom": -0.112, "bulk_modulus_gpa": 17.248, "shear_modulus_gpa": 7.832, "failures": [], "structure_from_the_learned_potential": {"cubic_cell_side_angstrom": 14.694, "positions_angstrom": {"Ge": [[13.117, 0.96, 11.688], [9.628, 14.433, 0.376], [6.804, 1.073, 13.411], [1.959, 10.313, 13.946], [3.985, 9.584, 2.378], [5.074, 11.737, 10.502], [14.035, 13.881, 8.657], [10.266, 4.92, 2.404], [8.344, 0.168, 5.421], [8.553, 6.023, 10.465], [12.477, 2.573, 0.236], [8.133, 12.798, 12.024], [5.571, 4.256, 12.459], [0.061, 5.176, 4.131], [7.758, 12.76, 8.325]], "Sb": [[3.63, 3.635, 4.248], [2.018, 4.171, 13.517], [11.305, 8.703, 9.855], [13.986, 10.534, 7.465], [6.168, 4.184, 1.685], [0.7, 9.15, 3.831], [0.865, 7.401, 12.299], [12.226, 2.533, 8.131], [8.807, 12.772, 3.69], [13.824, 11.16, 11.356], [10.412, 7.854, 14.532], [7.718, 5.197, 6.499]], "Se": [[12.174, 4.836, 0.96], [2.596, 12.446, 13.04], [8.31, 9.053, 13.545], [0.369, 0.509, 10.378], [5.791, 6.339, 7.848], [8.987, 11.747, 10.094], [9.591, 2.206, 5.103], [1.665, 4.265, 2.623], [9.378, 4.92, 8.504], [9.788, 12.461, 13.725], [7.805, 11.186, 6.602], [5.555, 13.421, 8.898], [6.046, 11.927, 12.692], [8.729, 8.355, 10.289], [7.294, 0.031, 0.775], [7.547, 3.348, 13.415], [5.587, 9.572, 9.744], [14.509, 9.177, 9.682], [12.326, 12.515, 9.477], [2.436, 11.152, 1.453], [11.515, 10.102, 12.034], [5.395, 8.583, 0.78], [1.423, 5.32, 6.075], [14.474, 3.461, 9.038], [13.677, 2.992, 12.886], [12.954, 3.672, 4.577], [10.704, 14.051, 2.444], [8.775, 6.41, 1.338], [7.982, 0.4, 11.499], [4.526, 2.234, 2.223], [13.771, 7.2, 3.322], [13.127, 0.456, 6.878], [2.702, 12.164, 10.723], [4.465, 0.942, 13.446], [10.403, 1.74, 13.989], [6.196, 5.991, 10.986], [3.144, 8.581, 12.921], [9.125, 14.627, 7.679], [11.248, 1.471, 10.32], [1.025, 12.506, 7.679], [2.769, 7.728, 3.129], [14.386, 9.747, 13.853], [0.887, 8.742, 6.436], [2.146, 5.297, 11.22], [5.536, 5.586, 3.746], [0.594, 6.071, 14.521], [4.399, 5.29, 14.278]], "Te": [[14.352, 5.747, 7.917], [3.969, 3.475, 8.001], [12.351, 6.283, 10.914], [6.549, 2.459, 7.858], [10.993, 5.507, 4.862], [5.249, 10.852, 4.297], [4.992, 13.43, 3.178], [13.811, 1.197, 1.993], [5.82, 0.756, 5.709], [4.22, 2.309, 11.282], [3.469, 9.256, 8.28], [2.674, 0.997, 7.685], [2.25, 13.716, 3.692], [0.494, 14.41, 0.081], [13.046, 10.928, 1.954], [10.22, 5.256, 12.331], [4.639, 7.954, 6.171], [1.67, 1.294, 5.114], [10.478, 11.67, 5.831], [12.929, 13.64, 13.432], [8.884, 2.685, 2.682], [13.106, 12.192, 4.47], [10.512, 9.777, 2.088], [7.442, 10.124, 1.036], [11.01, 8.871, 5.891], [8.675, 7.672, 5.014]]}}, "structure_relaxed_by_dft": {"cubic_cell_side_angstrom": 14.644, "positions_angstrom": {"Ge": [[13.064, 0.943, 11.641], [9.605, 14.391, 0.396], [6.727, 1.04, 13.382], [1.993, 10.276, 13.875], [4.069, 9.444, 2.357], [5.044, 11.675, 10.445], [13.98, 13.848, 8.611], [10.282, 4.959, 2.457], [8.29, 0.134, 5.383], [8.491, 5.978, 10.511], [12.467, 2.601, 0.253], [8.084, 12.788, 11.962], [5.48, 4.289, 12.534], [0.029, 5.172, 4.051], [7.734, 12.715, 8.278]], "Sb": [[3.542, 3.606, 4.197], [1.942, 4.123, 13.509], [11.283, 8.662, 9.802], [13.931, 10.51, 7.386], [6.122, 4.235, 1.716], [0.749, 9.128, 3.756], [0.891, 7.4, 12.197], [12.162, 2.553, 8.086], [8.853, 12.655, 3.711], [13.786, 11.157, 11.308], [10.466, 7.896, 14.537], [7.562, 5.124, 6.595]], "Se": [[12.204, 4.859, 1.007], [2.527, 12.435, 12.938], [8.347, 9.052, 13.503], [0.375, 0.538, 10.328], [5.667, 6.335, 7.936], [8.935, 11.698, 10.055], [9.474, 2.23, 5.119], [1.627, 4.272, 2.529], [9.216, 4.736, 8.61], [9.775, 12.465, 13.627], [7.919, 11.115, 6.574], [5.511, 13.338, 8.796], [6.003, 11.878, 12.64], [8.705, 8.298, 10.229], [7.262, 14.642, 0.789], [7.438, 3.328, 13.478], [5.527, 9.494, 9.716], [14.46, 9.167, 9.618], [12.258, 12.523, 9.474], [2.685, 11.126, 1.378], [11.486, 10.073, 11.979], [5.603, 8.368, 0.941], [1.387, 5.328, 6.014], [14.406, 3.486, 8.991], [13.612, 3.007, 12.82], [12.916, 3.643, 4.53], [10.719, 13.998, 2.447], [8.795, 6.41, 1.334], [7.927, 0.447, 11.455], [4.491, 2.252, 2.177], [13.72, 7.217, 3.24], [13.045, 0.449, 6.83], [2.665, 12.095, 10.626], [4.393, 0.834, 13.342], [10.386, 1.77, 13.987], [6.161, 6.072, 11.144], [3.178, 8.58, 12.805], [9.1, 14.577, 7.645], [11.196, 1.494, 10.282], [1.026, 12.473, 7.636], [2.757, 7.618, 3.009], [14.368, 9.672, 13.834], [0.845, 8.67, 6.396], [2.203, 5.261, 11.216], [5.464, 5.496, 3.87], [0.557, 6.107, 14.425], [4.294, 5.326, 14.331]], "Te": [[14.254, 5.759, 7.838], [3.834, 3.433, 7.876], [12.314, 6.223, 10.836], [6.457, 2.475, 7.772], [10.99, 5.516, 4.931], [5.188, 10.741, 4.361], [4.931, 13.295, 3.236], [13.805, 1.19, 1.977], [5.734, 0.649, 5.63], [4.148, 2.358, 11.31], [3.384, 9.193, 8.289], [2.57, 0.979, 7.577], [2.15, 13.414, 3.86], [0.564, 14.445, 0.001], [13.194, 10.896, 1.889], [10.216, 5.295, 12.359], [4.573, 7.874, 6.16], [1.58, 1.173, 4.962], [10.592, 11.725, 5.871], [12.906, 13.592, 13.429], [8.885, 2.726, 2.668], [13.164, 12.229, 4.388], [10.491, 9.979, 1.955], [7.499, 10.137, 1.027], [11.1, 8.943, 5.65], [8.716, 7.647, 5.115]]}}, "run_times": ["melt and quench on a learned NEP in LAMMPS, and an anneal on PET-MAD-S 1.6, 6 runs (100 atoms): 1,100 to 1,349 s each on 4 vCPUs (AMD EPYC).", "r²SCAN+rVV10 relaxation in VASP, 6 runs (100 atoms): 616 to 1,722 s each on 16 vCPUs (AMD EPYC).", "r²SCAN response to a field in VASP (100 atoms): 1,303 s on 16 vCPUs (Intel Xeon).", "r²SCAN+rVV10 force constants in VASP (100 atoms): 837 s on 16 vCPUs (AMD EPYC).", "r²SCAN+rVV10 elastic constants in VASP, 6 runs (100 atoms): 761 to 1,040 s each on 16 vCPUs (AMD EPYC, Intel Xeon).", "HSE06 levels in VASP, 4 runs (100 atoms): 176 to 271 s each on 16 vCPUs (AMD EPYC).", "r²SCAN optical spectrum in VASP, 4 runs (100 atoms): 821 to 861 s each on 16 vCPUs (AMD EPYC).", "r²SCAN response to a field in VASP, with no result, 3 runs: 78 to 6,042 s each on 16 vCPUs (AMD EPYC, Intel Xeon)."]}